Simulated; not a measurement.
{"formula": "Cu2WSe4", "space_group": "I-42m", "property": "phonon spectrum", "method": {"name": "harmonic phonons by finite displacements in r²SCAN+rVV10", "program": "The DFT code for the forces and phonopy 4.13 for the interpolation, with our own scripts for the force constants and sums", "known_error": "In our tests of r²SCAN on insulators without moments, the highest optical frequency at Γ, without any longitudinal shift, was typically 1.3% from the measured one (91 crystals) and the entropy at 298 K 1.2% (62), with nine in ten within about 6 and 4%, but one soft polar mode was 30% too low."}, "notes": ["The force constants are from frozen waves at 4 distinct wavevectors, on a superlattice that is at least 11 Å across.", "The LO–TO splitting is from Born charges and ε∞ found by perturbation theory with r²SCAN.", "The optical frequencies at Γ are without the shift of the longitudinal modes.", "The sums over the modes are given whether or not the crystal survives to each temperature, and leave out anharmonicity and thermal expansion.", "An instability between the calculated wavevectors could be missed, as could a weak one to a uniform strain.", "The Debye temperature is that of a Debye spectrum with the same mean frequency, and can lie far from the usual one, which rests on the sound waves.", "The dispersion's lines are in the reciprocal axes of the conventional cell, and run from Γ up to the wave that doubles the primitive cell. A point with * is interpolated, which is least sure for the lowest branches, and can make a real mode imaginary. At ζ = 0 the longitudinal modes have their shift for that direction.", "Wavevectors q are in the reciprocal axes of the conventional cell.", "The values leave out spin–orbit coupling.", "The remaining notes are on the crystal's structure and ground state.", "r²SCAN+rVV10 puts Cu's and Ag's filled d levels too high, so such a compound's gap is typically 0.6 to 1.1 eV too narrow, and can close."], "caution": "Some of these results are doubtful; see the notes after them.", "structure": {"cell": {"a": 5.517, "c": 10.797}, "sites": [["Cu", "4c", 0, 0.5, 0], ["W", "2a", 0, 0, 0], ["Se", "8i", 0.2433, 0.2433, 0.1305]], "relaxed_in": "r²SCAN+rVV10", "starting_structure": "a calculated one from the Materials Project"}, "values": {"has_imaginary_modes": false, "highest_frequency_cm-1": 308, "optical_frequencies_at_gamma_cm-1": [77, 77, 82, 92, 140, 146, 146, 164, 164, 177, 181, 197, 204, 204, 271, 301, 301, 306], "highest_longitudinal_frequency_at_gamma_cm-1": 308, "frequencies_at_zone_boundary_cm-1": {"q = (0, 0, 1)": [29, 29, 44, 75, 75, 77, 95, 139, 147, 147, 163, 163, 176, 184, 195, 204, 204, 270, 304, 304, 307], "q = (1/2, 0, 1/2)": [33, 43, 51, 72, 78, 93, 100, 115, 150, 154, 157, 167, 175, 190, 196, 204, 204, 274, 302, 304, 304], "q = (1/2, 1/2, 0)": [44, 45, 57, 60, 91, 92, 108, 113, 120, 160, 169, 172, 189, 193, 193, 194, 211, 278, 302, 304, 307]}, "dispersion_cm-1": {"(ζ, 0, 0)": {"ζ = 0": [0, 0, 0, 77, 77, 82, 92, 140, 146, 146, 164, 164, 177, 181, 197, 204, 204, 271, 301, 306, 307], "ζ = 1/4*": [21, 26, 54, 62, 80, 81, 97, 129, 149, 152, 160, 165, 176, 186, 197, 204, 204, 273, 302, 305, 305], "ζ = 1/2*": [32, 44, 51, 73, 77, 93, 100, 116, 150, 154, 157, 167, 175, 190, 196, 204, 204, 274, 303, 304, 304], "ζ = 3/4*": [36, 40, 58, 64, 76, 80, 98, 130, 149, 152, 159, 165, 176, 187, 195, 204, 204, 272, 304, 304, 306], "ζ = 1": [29, 29, 44, 75, 75, 77, 95, 139, 147, 147, 163, 163, 176, 184, 195, 204, 204, 270, 304, 304, 307]}, "(ζ, ζ, 0)": {"ζ = 0": [0, 0, 0, 77, 77, 82, 92, 140, 146, 146, 164, 164, 177, 181, 197, 204, 204, 271, 301, 306, 307], "ζ = 1/8*": [16, 26, 35, 70, 75, 82, 96, 134, 146, 151, 162, 166, 176, 184, 197, 203, 204, 272, 302, 305, 307], "ζ = 1/4*": [32, 48, 59, 64, 71, 78, 104, 124, 139, 156, 164, 169, 178, 188, 196, 201, 207, 275, 302, 303, 306], "ζ = 3/8*": [47, 48, 52, 66, 83, 84, 110, 114, 127, 159, 169, 169, 184, 191, 195, 197, 210, 277, 302, 304, 307], "ζ = 1/2": [44, 45, 57, 60, 91, 92, 108, 113, 120, 160, 169, 172, 189, 193, 193, 194, 211, 278, 302, 304, 307]}, "(0, 0, ζ)": {"ζ = 0": [0, 0, 0, 77, 77, 82, 92, 140, 146, 146, 164, 164, 177, 181, 197, 204, 204, 271, 301, 301, 308], "ζ = 1/4*": [11, 11, 17, 76, 76, 82, 93, 140, 146, 146, 164, 164, 177, 181, 197, 204, 204, 271, 302, 302, 308], "ζ = 1/2*": [20, 20, 31, 76, 76, 80, 94, 140, 146, 146, 164, 164, 176, 182, 196, 204, 204, 271, 303, 303, 307], "ζ = 3/4*": [26, 26, 40, 75, 75, 78, 95, 139, 147, 147, 163, 163, 176, 183, 196, 204, 204, 271, 304, 304, 307], "ζ = 1": [29, 29, 44, 75, 75, 77, 95, 139, 147, 147, 163, 163, 176, 184, 195, 204, 204, 270, 304, 304, 307]}}, "density_of_states": {"bin_width_cm-1": 20, "percent_of_modes": [0, 5, 9, 11, 5, 5, 4, 8, 13, 12, 8, 0, 0, 5, 0, 14]}, "mean_frequency_cm-1": 160, "mean_frequency_by_element_cm-1": {"Cu": 150, "W": 171, "Se": 163}, "debye_temperature_of_the_mean_frequency_K": 308, "widest_gap_cm-1": 59, "branch_groups": [{"branches": 17, "range_cm-1": [0, 211], "kinetic_energy_percent": {"Se": 55, "Cu": 34, "W": 11}}, {"branches": 1, "range_cm-1": [270, 278], "kinetic_energy_percent": {"Se": 94}}, {"branches": 3, "range_cm-1": [301, 308], "kinetic_energy_percent": {"Se": 59, "W": 36}}], "zero_point_energy_meV_per_atom": 29.8, "vibrational_free_energy_meV_per_atom": {"50 K": 29, "100 K": 24, "200 K": 2, "298 K": -31, "600 K": -174, "1000 K": -424}, "vibrational_entropy_J_per_K_mol_atoms": {"50 K": 5.4, "100 K": 14.0, "200 K": 27.4, "298 K": 36.5, "600 K": 53.4, "1000 K": 66.0}, "isochoric_heat_capacity_J_per_K_mol_atoms": {"50 K": 8.5, "100 K": 16.2, "200 K": 21.9, "298 K": 23.5, "600 K": 24.6, "1000 K": 24.8}, "isochoric_specific_heat_at_298_K_J_per_g_K": 0.262, "mean_on_site_force_constant_N_per_m": {"Cu": 99, "W": 439, "Se": 158}, "rms_displacement_along_one_axis_at_298_K_Å": {"Cu": 0.125, "W": 0.092, "Se": 0.117}, "rms_displacement_along_one_axis_at_0_K_Å": {"Cu": 0.049, "W": 0.031, "Se": 0.045}, "rms_displacement_by_axis_at_298_K_Å": {"Cu": {"c": 0.15, "perpendicular to c": 0.11}, "W": {"c": 0.109, "perpendicular to c": 0.082}, "Se": {"c": 0.129, "perpendicular to c": 0.111}}}, "ground_state": {"method": "r²SCAN+rVV10", "program": "dft", "energy_above_hull_meV_per_atom": 6, "magnetic_order": "none"}, "notes_on_the_results": {"notes": ["The zone's boundary is listed only where a wave doubles the cell. The softest mode there has 49% of its kinetic energy on Se, 29% on W and 21% on Cu, and moves the atoms mostly perpendicular to c.", "The displacements are rough, since they rest on long waves that slide layers, chains or molecules past one another."]}, "run_times": {"this_property": ["r²SCAN+rVV10 single point, 9 runs (7 atoms, 128 k-points): 13 to 34 s each on 4 vCPUs, summing to 3.8 min.", "r²SCAN+rVV10 single point, 22 runs (14 atoms, 64 k-points): 9 to 21 s each on 16 vCPUs (AMD EPYC), summing to 5.3 min.", "r²SCAN DFPT permittivity and Born charges with their ground state (7 atoms, 5×5×5 k-mesh, further k-points of its own for the field's response): 23 s on 4 vCPUs (AMD EPYC 9R45).", "phonopy, phonon spectrum and thermal properties from given force constants (7 atoms): 3 s on 4 vCPUs (AMD EPYC).", "phonopy, phonon density of states from given force constants (7 atoms): 2 s on 4 vCPUs (AMD EPYC).", "phonopy, phonon dispersion from given force constants (7 atoms): 2 s on 4 vCPUs (AMD EPYC).", "Together these used 1.7 vCPU-hours."]}}